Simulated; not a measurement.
{"formula": "HgCd(SeCN)4", "space_group": "I-4", "property": "band gap", "method": {"name": "HSE06, without phonons or spin–orbit coupling, but for the values that name the coupling", "program": "dft", "known_error": "In our tests on 150 semiconductors to which it gave 1 to 4 eV, HSE06 missed the measured gap by 0.3 eV on average, and was up to about 1 eV too narrow in ionic ones."}, "notes": ["HSE06's band edges were sought on its k-mesh, at points where the ground state's bands lie at or near their edges, and where its own levels pointed to a narrower gap. So a place that symmetry doesn't fix is usually taken from those bands, and is only rough.", "The change that spin–orbit coupling makes to the gap is from HSE06 made self-consistent with it.", "Coordinates of k are in the reciprocal axes of the conventional cell."], "values": {"band_gap_eV": 3.25, "gap_type": "indirect", "valence_top_at": "near k = (0, 0, 0.35)", "conduction_bottom_at": "Γ", "least_direct_gap_eV": 3.48, "least_direct_gap_at": "Γ", "band_gap_with_spin_orbit_eV": 3.23, "least_direct_gap_with_spin_orbit_eV": 3.46}, "structure": {"cell": {"a": 11.777, "c": 4.634}, "sites": [["Hg", "2a", 0, 0, 0], ["Cd", "2c", 0, 0.5, 0.25], ["C", "8g", 0.0777, 0.272, 0.872], ["N", "8g", 0.0488, 0.354, 0.9908], ["Se", "8g", 0.1239, 0.1476, 0.6812]], "relaxed_in": "r²SCAN", "starting_structure": "a calculated one from the Materials Project"}, "ground_state": {"method": "r²SCAN", "program": "dft", "energy_above_hull_meV_per_atom": 392, "band_gap_eV": 2.59, "band_gap_with_spin_orbit_eV": 2.58, "magnetic_order": "none"}, "run_times": {"this_property": ["HSE06 single point with band energies, 2 runs (14 atoms): 22 s (24 k-points, bands at 1 k-point) and 36 s (45 k-points, bands at 6 k-points) on 16 vCPUs.", "HSE06+SOC single point with band energies (14 atoms, 24 k-points, bands at 1 k-point): 84 s on 32 vCPUs (AMD EPYC).", "Together these used 60 vCPU-minutes."]}}